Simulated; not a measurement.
{"formula": "Pt3Au", "space_group": "Pm-3m", "property": "relaxed structure and formation energy", "method": {"name": "r²SCAN", "program": "dft", "known_error": "On alloys and other crystals with few anions or none in our tests, it missed measured formation enthalpies by 0.05 eV per atom and volumes by 1.5% on average. Its competing phases and elements may have used any of our builds. Put on one zero, their energies agreed within 0.13 meV per atom in nine of ten, but about one magnetic run in fifty ended in another state."}, "notes": ["A learned potential took the relaxation's first steps, and DFT finished it. No distortion of lower symmetry was looked for, except any that an order of spins or orbitals brings, so the crystal may be unstable against one.", "The values with spin–orbit coupling rest on a further run, with no atom moved. All the others leave it out.", "The hull is built from a list of measured and predicted phases of these elements, in the same method. Most of those were relaxed by a learned potential and then loosely by DFT, which in a few left the potential's cell as it was.", "In our tests the cohesive energies of 22 transition metals missed by 0.4 eV per atom on average, and a compound carries its elements' errors in proportion.", "The states at the Fermi level are averaged over about 0.1 eV.", "The formation energy is relative to fcc Pt and fcc Au."], "caution": "Some of these results are doubtful; see the notes after them.", "structure": {"cell": {"a": 3.982}, "sites": [["Pt", "3c", 0, 0.5, 0.5], ["Au", "1a", 0, 0, 0]], "relaxed_in": "r²SCAN", "before_relaxation": {"source": "a calculated one from the Open Quantum Materials Database", "space_group": "Pm-3m", "cell": {"a": 4.009}, "sites": [["Pt", "3c", 0, 0.5, 0.5], ["Au", "1a", 0, 0, 0]]}}, "values": {"formation_energy_eV_per_atom": 0.049, "energy_above_hull_meV_per_atom": 49, "cohesive_energy_eV_per_atom": 5.07, "band_gap_eV": 0.0, "states_at_fermi_level_per_eV_per_atom": 0.85, "unenhanced_sommerfeld_coefficient_mJ_per_K2_per_mol_of_atoms": 2.0, "density_g_per_cm3": 20.57, "volume_Å3_per_atom": 15.79, "magnetic_order": "none", "formation_energy_with_spin_orbit_eV_per_atom": 0.042, "band_gap_with_spin_orbit_eV": 0.0, "states_at_fermi_level_with_spin_orbit_per_eV_per_atom": 0.82, "dimensions_of_bonding": 3, "is_polar": false, "nearest_neighbours_Å": {"Pt–Au": 2.82, "Pt–Pt": 2.82}, "neighbours": {"Pt": "8 Pt at 2.82 Å and 4 Au at 2.82 Å [cuboctahedron]", "Au": "12 Pt at 2.82 Å [cuboctahedron]"}, "shortest_distances_of_other_pairs_Å": {"Au–Au": 3.98}, "lowest_mixture_of_other_formulas": [{"formula": "Pt", "share_of_atoms": 0.75}, {"formula": "Au", "share_of_atoms": 0.25}], "energy_above_that_mixture_meV_per_atom": 49}, "notes_on_the_results": {"notes": ["Another structure of this formula, one from Alexandria in space group R-3m, lies 19 meV per atom below the crystal. That structure has a formation energy of 0.030 eV per atom and 15.8 Å³ per atom, and is listed with 4 atoms in its primitive cell. On its own mesh of k-points, that structure's gap is zero in r²SCAN.", "The relaxed crystal is itself among the listed phases, one built by analogy with a form of Pd₃Au.", "No lower state came from starting with parallel or opposed spins."]}, "run_times": {"relaxation_and_ground_state": ["The learned potential PET-MAD, first guess at the structure, which DFT may not use (4 atoms): 17 s on 4 vCPUs (AMD EPYC).", "r²SCAN single point, 11 runs: from 3 s (4 atoms, 500 k-points, light settings) to 27 s (8 atoms, 432 k-points, spin-polarised, light settings) on 4 vCPUs (Intel Xeon), summing to 1.7 min.", "r²SCAN relaxation, 2 runs (4 atoms): 7 s (686 k-points, 5 steps) and 13 s (3,456 k-points, 4 steps) on 4 vCPUs (Intel Xeon).", "r²SCAN single point with band energies (4 atoms, 686 k-points, bands at 140 k-points): 7 s on 4 vCPUs (Intel Xeon).", "r²SCAN single point with density of states (4 atoms, 2,000 k-points): 9 s on 4 vCPUs (Intel Xeon).", "r²SCAN+SOC single point with density of states (4 atoms, 2,000 k-points): 7 s on 16 vCPUs (AMD EPYC).", "Together these used 12 vCPU-minutes."]}}